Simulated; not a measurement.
{"material": "amorphous Al₆₁La₂₇Nb₁₂ oxide", "nominal_atomic_percent": {"Al": 23.28, "La": 10.31, "Nb": 4.58, "O": 61.83}, "how_its_cells_were_made": "The learned potential PET-MAD-S 1.6 cooled 6 melts of about 100 atoms (starting temperature 3300 to 3900 K) at 73 to 86 K/ps, with its pressure corrected to DFT's, to 45% of their starting temperature, and then to 300 K in a few ps. VASP, in r²SCAN+rVV10 without spin, then relaxed each glass's atoms and volume at 0 K. Springs kept the hot anions from pairing. So fast a quench leaves more disorder than a real glass has, and the composition may really crystallise or unmix.", "cells": 6, "density": {"method": "The volume that VASP's r²SCAN+rVV10 gave after the learned potential's quench.", "known_error": "It was 4% from the measured density (root mean square) in 45 oxide glasses and dense films.", "g_per_cm3": 4.52}, "thermal_conductivity": {"method": "Calculated by the harmonic theory of Allen and Feldman, in r²SCAN+rVV10 without spin, by our plane-wave PAW DFT code. That relaxed each cell's atoms again at its volume, to 0.003 eV/Å, and found its force constants by perturbation theory, at 500 eV and Γ. They were interpolated to 4×4×4 wavevectors, with the long-ranged forces of the Born charges. A mode's diffusivity sums its couplings to the others by the heat flux, and we gave that sum's delta function a Gaussian's standard deviation of 1.2 to 1.3 meV, which is four spacings of the lower half of the modes. The modes have Bose–Einstein statistics, and the structure is frozen at every temperature. Anharmonicity, the long free paths of sound waves, any electrons' heat and a film's interfaces are left out.", "known_error": "It usually reads low, and it failed its check on films. For about 55 bulk oxide glasses at room temperature, it gave a median 0.8 of the measured value, and 0.65 to 1.1 for eight in ten. About a quarter of those were measured as diffusivities, which we multiplied by our own heat capacities. For 19 oxide and nitride films the median was 0.8 too, but that range was 0.5 to 1.6, and it predicted the changes between one laboratory's films no better than assuming none. In–Zn and In–Ga–Zn oxides read 0.45 to 0.75, and no oxide of Hf or Zr could be checked. Other temperatures are nearly unchecked, and the cold values can be much lower still, as Si₃N₄'s was at 100 K.", "numerical_tests": "In tests on three to fourteen oxide cells each, other k-points, a higher cutoff or HSE06 moved the value at 300 K by under 2%. Twice the atoms moved Al₂O₃'s by 2%, and SiO₂'s by −1 ± 8%. VASP's force constants, with our own sum, agreed within 3% in two cells.", "cautions": ["Some of these results are doubtful; see the notes after them."], "at_300_k_w_per_m_k": 0.921, "its_standard_error_over_the_cells": 0.02, "by_cell_at_300_k_w_per_m_k": {"1": 0.901, "2": 0.887, "3": 0.882, "4": 0.997, "5": 0.878, "6": 0.978}, "thermal_diffusivity_at_300_k_mm2_per_s": 0.401, "by_temperature_w_per_m_k": {"100 K": 0.41, "150 K": 0.599, "200 K": 0.741, "250 K": 0.845, "300 K": 0.921, "400 K": 1.02, "500 K": 1.07, "600 K": 1.11}, "notes_on_the_results": {"cautions": ["In cell 6, some interpolated modes away from Γ are imaginary, and are left out."]}}, "minimum_thermal_conductivity": {"method": "Cahill and Pohl's formula, for comparison, with the speeds of sound from Voigt's averages of VASP's r²SCAN+rVV10 elastic constants. For those a learned potential proposed how the ions follow a strain.", "known_error": "For about 75 oxides and nitrides, the value at 300 K was a median 1.0 times the measured one, and 0.7 to 1.6 for eight in ten. Such cells' Young's moduli average about a fifth under the measured ones, so the speeds are probably a tenth low.", "longitudinal_and_transverse_speeds_km_per_s": [5.9, 3.03], "at_300_k_w_per_m_k": 1.0, "at_high_temperature_w_per_m_k": 1.2}, "thermodynamics": {"method": "Our harmonic sums over the same r²SCAN+rVV10 modes of our DFT code, at constant volume.", "known_error": "They weren't checked against measurements. They leave out anharmonicity, expansion, the glass transition and the configurational entropy.", "heat_capacity_j_per_g_k": {"100 K": 0.193, "150 K": 0.3, "200 K": 0.387, "250 K": 0.455, "300 K": 0.508, "400 K": 0.578, "500 K": 0.62, "600 K": 0.646}, "vibrational_entropy_at_300_k_j_per_k_and_mole_of_atoms": 17.7, "zero_point_energy_mev_per_atom": 77.5}, "vibrations": {"method": "Our sums over the same harmonic r²SCAN+rVV10 modes and Allen–Feldman diffusivities of our DFT code, with the cells pooled. A participation ratio is 1 where all atoms share a mode's energy equally.", "known_error": "They weren't checked against measurements. In four cells of various glasses, VASP's wavenumbers agreed within about 5 cm⁻¹ (root mean square). So small a cell describes the lowest band poorly, and overstates a localised mode's participation ratio.", "columns": ["per cent of the modes", "their mean diffusivity in mm²/s", "per cent of the conductivity at 300 K", "their mean participation ratio at Γ", "per cent of the infrared intensity at Γ, by the Born charges of every cell"], "by_wavenumber_per_cm": {"0 to 100": [7.7, 0.587, 15.8, 0.15, 1.2], "100 to 200": [15.1, 0.441, 22.4, 0.35, 6.5], "200 to 300": [15.4, 0.421, 20.2, 0.46, 8.4], "300 to 400": [14.7, 0.405, 16.7, 0.44, 14.4], "400 to 500": [12.1, 0.366, 10.8, 0.4, 12.9], "500 to 600": [9.2, 0.303, 5.7, 0.33, 15.0], "600 to 700": [8.6, 0.269, 3.9, 0.28, 15.9], "700 to 800": [8.4, 0.234, 2.6, 0.22, 14.5], "800 to 900": [6.8, 0.233, 1.6, 0.17, 8.9], "900 to 1000": [1.8, 0.128, 0.2, 0.06, 2.0], "1000 to 1100": [0.1, 0.024, 0.0, 0.02, 0.3]}}, "dielectric_response": {"method": "Perturbation theory in r²SCAN+rVV10 by our DFT code, on a shifted 2×2×2 mesh, with the ions' part from the harmonic modes at Γ. One soft mode can dominate that part in a cell, so these are medians over every cell.", "known_error": "These weren't themselves checked against measurements. In 356 oxide cells both constants were a median 2% above those of a method in VASP, whose static constant erred by about 25% against measured oxides. That one was 1.6 to 1.8 times too high for five of nine films with much La or Zr, and only 0.4 to 0.6 of the four highest measured constants, those of Nb₂O₅, SrTa₂O₆, LaLuO₃ and a bismuth borate.", "electronic_dielectric_constant": 3.54, "static_dielectric_constant": 15.8, "mean_born_charges_e": {"Al": 2.81, "La": 4.05, "Nb": 5.23, "O": -2.12}}, "run_times": ["r²SCAN+rVV10 relaxation, perturbation theory with a field and Allen–Feldman sums in our DFT code, 6 runs (99 to 100 atoms): 411 to 518 s each on 16 vCPUs (AMD EPYC)."]}